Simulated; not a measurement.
{"formula": "FePdAgAu", "space_group": "P4mm", "property": "magnetic moments under pressure", "method": {"name": "r²SCAN, from cells of slightly less and more volume with the shape and atoms relaxed, at 0 K", "program": "dft", "known_error": "In our tests of r²SCAN on three strongly magnetic metals, the net moment's fall with pressure was within 12% of the measured one in two of them, but three times too small in YFe₂, and in 29 crystals whose d ln m/d ln V was 1 or more, another meta-GGA found no magnetic order in half, and typically differed by a factor of two in the rest."}, "notes": ["The values leave out spin–orbit coupling.", "The remaining notes are on the crystal's structure and ground state.", "r²SCAN puts the magnetic metals Cr, Fe and Co too low in energy beside many of their compounds, so one that has been made can seem unstable, most of all where that element is among its competing phases.", "r²SCAN can give a metal moments that are too large, or that the real one lacks, and can choose the wrong order."], "structure": {"cell": {"a": 2.824, "c": 7.806}, "sites": [["Fe", "1a", 0, 0, 0], ["Pd", "1b", 0.5, 0.5, 0.2182], ["Ag", "1a", 0, 0, 0.4812], ["Au", "1b", 0.5, 0.5, 0.759]], "relaxed_in": "r²SCAN", "starting_structure": "a calculated one from the Alexandria database"}, "values": {"log_moment_slope_with_log_volume": 0.24, "hydrostatic_bulk_modulus_GPa": 144}, "ground_state": {"method": "r²SCAN", "program": "dft", "energy_above_hull_meV_per_atom": 60, "magnetic_order": "ferromagnetic"}, "notes_on_the_results": {"notes": ["With 2% less and more volume (steps of 0.02 in ln V), and the shape and atoms relaxed, in the same magnetic order, the pressure changes by +3.04 and −2.72 GPa, which is a bulk modulus of 144 GPa. Each 1% of volume changes a by 0.31% and c by 0.39%.", "The integral of the spin density's size, which is 0.98 μB per atom, changes by −0.50% when squeezed and by +0.47% when stretched, so d ln m/d ln V is 0.24. The net moment changes by −0.017 and +0.016 μB per formula unit."]}, "run_times": {"this_property": ["r²SCAN relaxation in a fixed cell, 7 runs (4 atoms, 3,380 k-points, spin-polarised): from 31 s (1 step) to 73 s (4 steps) on 16 vCPUs (Intel Xeon), summing to 5.4 min."]}}